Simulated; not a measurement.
{"formula": "Na4PaO5", "space_group": "I4/m", "property": "electric field gradients and quadrupole couplings", "method": {"name": "r²SCAN", "program": "dft", "known_error": "In our tests on 74 crystals, none a known magnet or with a U, 83 quadrupole couplings lay typically 10% from the measured ones, but small ones can be far off, and in four salts with nearly degenerate d orbitals Fe's Mössbauer splittings were mostly 1.6 to 3 times too large."}, "notes": ["The gradients are for atoms at rest. Vzz is the tensor's principal value of largest size. A coupling is the size of eQVzz/h, for the isotope's tabulated quadrupole moment Q (Stone, IAEA, INDC(NDS)-0833, 2021). A site's number counts its element's sites in the structure's order.", "Spin–orbit coupling is left out, which can move the gradients at and beside Pa. In our tests it moved some heavy elements' by next to nothing, and Bi's in Bi₂Se₃ by over half.", "The gradients are those of the magnetic state, whose order, uneven filling of the orbitals or slight distortion can give a site a gradient or an asymmetry that the structure's symmetry forbids. Where it makes a site's atoms differ, the largest is given. An NQR line leaves out the hyperfine field of that order, which would split it.", "The remaining notes are on the crystal's structure and ground state.", "Few compounds of Pa have been made, so a missing competing phase is likelier than usual.", "Without a U, r²SCAN can turn an insulating oxide or halide with moments into a metal.", "r²SCAN can give a metal moments that are too large, or that the real one lacks, and can choose the wrong order."], "caution": "Some of these results are doubtful; see the notes after them.", "structure": {"cell": {"a": 7.523, "c": 4.681}, "sites": [["Na", "8h", 0.1939, 0.4066, 0], ["Pa", "2a", 0, 0, 0], ["O", "2b", 0, 0, 0.5], ["O", "8h", 0.0829, 0.7349, 0]], "relaxed_in": "r²SCAN", "starting_structure": "a calculated one from the Alexandria database"}, "values": {"sites": {"Na": {"Vzz_1e21_V_per_m2": 1.1, "asymmetry": 0.03, "Vzz_axis": "at right angles to c (towards a neighbouring O)", "isotope": "23Na", "quadrupole_coupling_size_MHz": 2.76, "highest_NQR_line_MHz": 1.38}, "Pa": {"Vzz_1e21_V_per_m2": null}, "O1": {"Vzz_1e21_V_per_m2": -0.5, "asymmetry": 0.0, "isotope": "17O", "quadrupole_coupling_size_MHz": 0.31, "highest_NQR_line_MHz": 0.093}, "O2": {"Vzz_1e21_V_per_m2": 4.19, "asymmetry": 0.03, "isotope": "17O", "quadrupole_coupling_size_MHz": 2.59, "highest_NQR_line_MHz": 0.778}}}, "ground_state": {"method": "r²SCAN", "program": "dft", "energy_above_hull_meV_per_atom": 40, "magnetic_order": "ferromagnetic"}, "notes_on_the_results": {"notes": ["In 10²¹ V/m², Vzz comes out as −33.8 (asymmetry 0.00) at Pa. That isn't given as a value, since the f shell may be partly filled, and this calculation can't be relied on for which of its orbitals are filled.", "Among the atoms of Na, Vzz lies along 2 different directions.", "At O1 and O2, a coarser mesh of k-points may change the gradient by up to a quarter, or by 0.04 × 10²¹ V/m² where it is small.", "The remaining notes are on the crystal's structure and ground state.", "Spin–orbit coupling takes the ground state's density of states at the Fermi level from 0.51 to 0.24 per eV per atom. So large a change may come from a sharp peak, and is then unreliable."]}, "run_times": {"this_property": ["r²SCAN single point with electric field gradients, 2 runs (10 atoms, spin-polarised): 36 s (1,372 k-points) and 61 s (3,072 k-points) on 16 vCPUs (Intel Xeon)."]}}